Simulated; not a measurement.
{"formula": "NbPdS2", "space_group": "P6_3/mmc", "property": "band gap", "method": {"name": "HSE06, without phonons or spin–orbit coupling", "program": "dft", "known_error": "In our tests HSE06 closed several narrow gaps, of up to 0.3 eV, and an optical one of 0.75 eV. A zero can also be false where the real crystal has a lower symmetry."}, "notes": ["The calculation keeps the crystal's symmetry, so it could miss a gap that needs orbitals or charges to order, or atoms to pair."], "structure": {"cell": {"a": 3.277, "c": 15.456}, "sites": [["Pd", "2a", 0, 0, 0], ["Nb", "2c", "1/3", "2/3", 0.25], ["S", "4e", 0, 0, 0.148]], "relaxed_in": "r²SCAN", "starting_structure": "a calculated one from the Alexandria database"}, "values": {"band_gap_eV": 0.0}, "ground_state": {"method": "r²SCAN", "program": "dft", "energy_above_hull_meV_per_atom": 50, "band_gap_eV": 0.0, "magnetic_order": "none"}, "run_times": {"this_property": ["HSE06 single point with band energies (8 atoms, 128 k-points, bands at 4 k-points): 27 s on 16 vCPUs (AMD EPYC).", "HSE06 single point (8 atoms, 128 k-points): 14 s on 16 vCPUs (AMD EPYC).", "Together these used 11 vCPU-minutes."]}}